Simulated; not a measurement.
{"material": "amorphous SiO₂/largely crystalline HfO₂ with an oxide layer of 50% Al and 50% Na", "family": "dipole layers between amorphous silica and largely crystalline hafnia", "design": {"dopant": "Na", "codopant": "Al", "share": 50}, "added_cations_1e14_per_cm2": {"Al": 3.63, "Na": 3.63}, "method": "Learned potentials made this structure. NEP89 quenched the two films, and PET-MAD relaxed them, and then, with every mass set to 25 u, melted the middle of the stack at 5000 K, held it at 3200 K for 4.5 ps, cooled it to 1400 K in 9 ps and then to 100 K, and relaxed it. r²SCAN at 500 eV (PAW, Γ point, dipole correction) then relaxed it for up to 12 steps, towards 0.12 eV/Å. Atoms tagged 0 stayed where the potentials put them, and those tagged 2 moved as one body. The undoped stacks' and crystalline oxides' values were calculated beforehand in the DFT code, with the same PAW files. A threshold shift is the vacuum step of a blank, which is the same stack with a layer of HfO₂, less this stack's.", "check_against_measurements": "This method missed its check: for six elements, differences between mean shifts were 0.32 V off, where 0.25 was allowed and predicting no change gives 0.44. That supports a large change's direction, and not its size. The other quantities are unchecked. Measured with Al alone, in other stacks: +40 mV for each 10¹⁴/cm² (Suarez-Segovia et al., IEEE Electron Device Letters), and +0.12 V for 0.56 nm of its oxide (Zheng et al., IEEE Transactions on Electron Devices, 2022). No measured shift was compared for Na.", "limits": "There is no silicon channel, gate metal or fixed charge, and the layer was put at the interface by hand. The potentials have no explicit long-range electrostatics. PET-MAD's energies favour large dipoles more than r²SCAN's do, so it probably exaggerates differences between layers. The slab's free faces can set its gap. The melt's height is fixed by an assumed volume for each oxide, which the added thickness mostly repeats.", "note": "This is one small glass. Its step scatters from glass to glass by 0.6 to 1.2 V, depending on the layer, so only the mean of many is a prediction. A state's shares are as the DFT code divides it among the atoms, and another division would give other shares.", "zero_of_the_shifts": "The blank only adds HfO₂ to HfO₂, which should shift nothing, yet its vacuum step lies 0.26 ± 0.05 V from that of the stack with no layer, for an unknown cause. So the zero of these shifts is unsure by about that much, and those from the blank were mostly more negative than the measured ones.", "threshold_shift_of_all_cells_V": {"mean": -0.811, "standard_error": 0.077, "cells": 125, "mean_from_the_stack_with_no_layer": -0.545}, "r2SCAN": {"vacuum_step_hafnia_less_silica_eV": -0.448, "slab_gap_eV": 4.22, "highest_filled_state_shares": {"O": 0.95, "Si": 0.0, "Hf": 0.05, "Al": 0.0, "Na": 0.0}, "lowest_empty_state_shares": {"O": 0.61, "Si": 0.09, "Hf": 0.14, "Al": 0.05, "Na": 0.12}, "threshold_shift_V": -1.014, "largest_force_left_eV_per_angstrom": 0.109, "dopants": {"Al": {"effective_coordination_number": 3.95, "oxygen_bond_angstrom": 1.766, "share_of_its_oxygens_on_Si": 0.33, "share_of_its_oxygens_on_Hf": 0.73}, "Na": {"effective_coordination_number": 4.01, "oxygen_bond_angstrom": 2.359, "share_of_its_oxygens_on_Si": 0.44, "share_of_its_oxygens_on_Hf": 0.61}}, "Si_O_Si_bridges": 43, "oxygens_on_one_Si": 10, "O_O_bonds": 0}, "structure_from_the_learned_potentials": {"cell_angstrom": [10.5, 10.5, 28.0], "elements": "O Si O O O O O O O O O O O Si Si Si O O Si Si O O O O Si Si O Si Si O Si O Si O O O O Si O Si Si O O O Si O O O O O Si O O O O O O O Si O Si O Si O O Si Si Si Si O O O Hf O O Hf Hf O O O O O O O O O O O O Hf O O O Hf O Hf O O O O O O Hf O Hf O O Hf Hf Hf O O Hf O O O Hf Hf O O O O Hf O Hf Hf O Hf O Hf O Hf O O Hf Hf O O O Hf O O O Hf O Al O O Na Al O Na O Na Al O Al O Na O", "tags": "0110011100010000110011011111000110010011100000101001011000011110001100111112112222211121222111121121222111221121222211221121212211222112221112121111111111111111", "positions_angstrom": [[9.02, 7.674, 5.919], [9.247, 8.959, 11.825], [3.546, 7.182, 10.172], [6.569, 7.898, 8.529], [5.704, 0.952, 7.571], [2.01, 0.79, 12.601], [8.22, 10.201, 12.175], [2.472, 1.935, 9.271], [7.184, 9.766, 5.981], [5.627, 4.313, 5.353], [6.888, 3.154, 7.238], [1.263, 3.568, 11.135], [9.786, 10.264, 5.879], [10.114, 6.482, 6.257], [3.222, 9.884, 6.199], [6.782, 3.162, 5.609], [8.342, 6.126, 17.602], [2.979, 8.923, 12.442], [4.653, 4.762, 6.619], [9.652, 3.538, 5.894], [5.819, 5.988, 10.282], [1.046, 6.165, 10.523], [3.261, 10.345, 7.751], [5.795, 2.871, 9.603], [5.478, 2.705, 15.258], [2.379, 6.207, 9.582], [2.084, 10.002, 10.148], [1.869, 9.936, 11.763], [9.175, 4.836, 8.516], [6.327, 1.685, 5.119], [5.993, 0.391, 6.047], [6.826, 10.014, 10.004], [4.501, 8.691, 12.981], [0.166, 2.249, 5.752], [3.303, 5.57, 6.194], [9.948, 5.192, 12.498], [5.41, 5.811, 7.584], [2.508, 6.942, 6.611], [3.546, 5.356, 11.829], [5.439, 2.805, 11.211], [7.712, 8.881, 9.228], [2.224, 7.022, 8.204], [3.272, 8.268, 6.119], [9.987, 6.098, 7.849], [8.67, 9.215, 6.41], [1.891, 0.118, 5.578], [8.716, 8.311, 10.407], [4.352, 3.371, 7.455], [5.14, 7.33, 12.364], [10.084, 5.055, 5.447], [0.534, 0.724, 6.281], [9.627, 4.446, 10.017], [1.067, 7.062, 5.9], [3.792, 2.749, 11.266], [5.405, 4.356, 15.013], [8.748, 9.251, 8.031], [8.274, 3.358, 5.038], [9.363, 3.619, 7.477], [5.638, 2.512, 8.044], [5.546, 9.813, 12.453], [6.724, 10.497, 11.57], [5.8, 4.006, 12.192], [0.27, 4.859, 11.137], [4.597, 10.316, 5.479], [0.81, 0.624, 7.911], [6.348, 6.304, 8.784], [2.585, 3.225, 10.24], [4.533, 6.425, 11.189], [2.168, 0.381, 8.801], [7.698, 5.417, 8.78], [6.347, 1.542, 11.65], [2.811, 4.622, 9.367], [9.16, 6.276, 14.093], [9.668, 1.726, 15.576], [7.295, 8.882, 19.275], [2.047, 0.587, 22.53], [2.085, 9.4, 18.733], [1.854, 2.74, 17.347], [3.796, 6.986, 22.961], [3.796, 9.793, 22.902], [7.295, 9.795, 22.91], [7.298, 1.736, 22.96], [3.797, 4.544, 22.907], [6.732, 3.791, 17.089], [7.412, 3.467, 19.409], [0.174, 3.215, 19.276], [9.037, 4.59, 20.954], [1.818, 8.091, 17.09], [9.046, 7.312, 21.146], [9.046, 0.59, 22.532], [5.545, 9.838, 20.948], [7.347, 7.174, 14.982], [2.746, 5.412, 17.37], [5.5, 9.689, 18.658], [0.218, 8.413, 19.26], [2.047, 5.838, 22.534], [9.104, 7.875, 12.978], [5.273, 6.822, 16.586], [9.036, 9.839, 20.948], [9.257, 8.85, 17.049], [7.295, 4.546, 22.915], [5.546, 4.59, 20.953], [5.548, 0.589, 22.534], [0.327, 5.673, 18.602], [5.658, 2.904, 18.567], [3.867, 8.53, 19.286], [3.796, 1.734, 22.96], [0.298, 3.175, 21.434], [10.382, 1.901, 17.489], [1.977, 4.249, 18.771], [2.044, 4.586, 20.952], [0.648, 0.263, 18.348], [3.799, 8.424, 21.431], [2.047, 2.06, 21.142], [5.547, 7.311, 21.148], [2.044, 9.835, 20.947], [3.272, 6.852, 16.221], [9.024, 4.607, 18.803], [0.294, 9.794, 22.9], [0.298, 6.986, 22.96], [6.111, 9.435, 16.762], [5.97, 1.051, 18.693], [0.297, 8.423, 21.43], [0.0, 6.483, 15.478], [7.297, 3.18, 21.437], [10.353, 7.246, 17.36], [7.298, 6.988, 22.962], [3.798, 3.175, 21.434], [3.428, 0.172, 17.934], [9.092, 9.785, 18.815], [0.298, 1.735, 22.959], [9.045, 5.84, 22.537], [5.549, 2.062, 21.148], [9.385, 3.671, 17.07], [6.86, 5.536, 16.227], [5.548, 5.839, 22.538], [9.047, 2.063, 21.146], [0.296, 4.544, 22.905], [8.218, 4.625, 14.886], [3.933, 4.389, 13.495], [3.787, 3.377, 19.268], [2.047, 7.309, 21.144], [4.631, 2.352, 16.639], [7.296, 8.429, 21.434], [6.961, 2.082, 15.167], [2.767, 1.723, 13.878], [4.517, 2.202, 14.02], [2.28, 3.395, 13.821], [0.372, 0.124, 14.487], [5.992, 8.184, 15.61], [2.349, 0.923, 15.358], [1.237, 4.381, 15.478], [0.301, 9.457, 11.926], [7.664, 4.851, 11.295], [8.397, 3.004, 15.69], [4.583, 8.529, 14.593], [3.059, 1.486, 16.832], [3.085, 5.909, 14.582], [7.838, 0.165, 16.046], [8.68, 1.039, 18.101]]}, "structure_after_r2SCAN": {"cell_angstrom": [10.5, 10.5, 28.0], "elements": "O Si O O O O O O O O O O O Si Si Si O O Si Si O O O O Si Si O Si Si O Si O Si O O O O Si O Si Si O O O Si O O O O O Si O O O O O O O Si O Si O Si O O Si Si Si Si O O O Hf O O Hf Hf O O O O O O O O O O O O Hf O O O Hf O Hf O O O O O O Hf O Hf O O Hf Hf Hf O O Hf O O O Hf Hf O O O O Hf O Hf Hf O Hf O Hf O Hf O O Hf Hf O O O Hf O O O Hf O Al O O Na Al O Na O Na Al O Al O Na O", "tags": "0110011100010000110011011111000110010011100000101001011000011110001100111112112222211121222111121121222111221121222211221121212211222112221112121111111111111111", "positions_angstrom": [[9.02, 7.674, 5.919], [9.274, 8.806, 11.85], [3.541, 7.116, 10.198], [6.569, 7.898, 8.529], [5.704, 0.952, 7.571], [2.062, 0.695, 12.5], [8.226, 10.036, 12.222], [2.528, 1.904, 9.294], [7.184, 9.766, 5.981], [5.627, 4.313, 5.353], [6.888, 3.154, 7.238], [1.308, 3.506, 11.131], [9.786, 10.264, 5.879], [10.114, 6.482, 6.257], [3.222, 9.884, 6.199], [6.782, 3.162, 5.609], [8.483, 5.688, 17.614], [3.024, 8.83, 12.403], [4.653, 4.762, 6.619], [9.652, 3.538, 5.894], [5.797, 5.905, 10.244], [1.053, 6.097, 10.513], [3.261, 10.345, 7.751], [5.827, 2.847, 9.595], [5.535, 2.388, 15.265], [2.384, 6.173, 9.574], [2.073, 9.93, 10.093], [1.899, 9.822, 11.709], [9.175, 4.836, 8.516], [6.327, 1.685, 5.119], [5.993, 0.391, 6.047], [6.899, 10.008, 9.993], [4.576, 8.664, 12.917], [0.166, 2.249, 5.752], [3.303, 5.57, 6.194], [9.956, 5.036, 12.468], [5.41, 5.811, 7.584], [2.508, 6.942, 6.611], [3.635, 5.338, 11.954], [5.537, 2.763, 11.209], [7.74, 8.846, 9.236], [2.224, 7.022, 8.204], [3.272, 8.268, 6.119], [9.987, 6.098, 7.849], [8.67, 9.215, 6.41], [1.891, 0.118, 5.578], [8.719, 8.216, 10.405], [4.352, 3.371, 7.455], [5.276, 7.373, 12.222], [10.084, 5.055, 5.447], [0.534, 0.724, 6.281], [9.652, 4.396, 9.986], [1.067, 7.062, 5.9], [3.878, 2.728, 11.276], [5.532, 4.029, 15.029], [8.748, 9.251, 8.031], [8.274, 3.358, 5.038], [9.363, 3.619, 7.477], [5.638, 2.512, 8.044], [5.503, 9.871, 12.35], [6.783, 10.461, 11.561], [5.896, 3.956, 12.196], [0.292, 4.776, 11.116], [4.597, 10.316, 5.479], [0.81, 0.624, 7.911], [6.348, 6.304, 8.784], [2.65, 3.193, 10.263], [4.56, 6.379, 11.2], [2.168, 0.381, 8.801], [7.698, 5.417, 8.78], [6.512, 1.535, 11.619], [2.862, 4.594, 9.394], [9.2, 6.049, 14.109], [9.838, 1.344, 15.46], [7.334, 8.337, 19.244], [2.084, -0.019, 22.501], [2.127, 8.935, 18.72], [1.865, 2.238, 17.285], [3.833, 6.38, 22.933], [3.833, 9.187, 22.874], [7.332, 9.189, 22.881], [7.335, 1.13, 22.932], [3.834, 3.937, 22.879], [6.341, 3.889, 17.487], [7.505, 2.804, 19.385], [0.164, 2.655, 19.226], [9.074, 3.984, 20.925], [1.877, 7.604, 17.121], [9.083, 6.705, 21.118], [9.083, -0.017, 22.504], [5.582, 9.232, 20.92], [7.417, 6.85, 14.936], [2.882, 4.874, 17.451], [5.569, 9.202, 18.622], [0.26, 7.87, 19.237], [2.084, 5.232, 22.506], [9.198, 7.695, 12.983], [5.383, 6.529, 16.529], [9.073, 9.233, 20.919], [9.32, 8.339, 17.023], [7.332, 3.94, 22.887], [5.583, 3.984, 20.924], [5.585, -0.018, 22.505], [0.38, 5.083, 18.549], [5.648, 2.458, 18.652], [3.906, 8.01, 19.221], [3.834, 1.128, 22.931], [0.334, 2.568, 21.406], [10.38, 1.405, 17.484], [1.992, 3.688, 18.762], [2.081, 3.979, 20.923], [0.648, -0.221, 18.371], [3.836, 7.818, 21.402], [2.084, 1.453, 21.114], [5.584, 6.705, 21.12], [2.081, 9.228, 20.918], [3.381, 6.398, 16.438], [9.011, 4.092, 18.804], [0.332, 9.187, 22.871], [0.335, 6.38, 22.931], [6.22, 9.057, 16.74], [5.965, 0.565, 18.635], [0.334, 7.817, 21.401], [0.074, 6.097, 15.455], [7.334, 2.573, 21.408], [10.402, 6.74, 17.386], [7.335, 6.381, 22.934], [3.834, 2.569, 21.405], [3.421, -0.306, 17.857], [9.122, 9.258, 18.775], [0.336, 1.128, 22.93], [9.082, 5.234, 22.509], [5.586, 1.455, 21.119], [9.199, 3.113, 17.088], [6.948, 5.19, 16.261], [5.585, 5.233, 22.509], [9.084, 1.457, 21.117], [0.333, 3.938, 22.876], [8.353, 4.299, 14.87], [4.052, 4.207, 13.522], [3.751, 2.752, 19.288], [2.084, 6.702, 21.116], [4.693, 1.962, 16.616], [7.333, 7.822, 21.405], [7.054, 1.848, 15.318], [2.898, 1.487, 13.822], [4.659, 1.931, 13.958], [2.435, 3.165, 13.819], [0.553, -0.212, 14.386], [6.052, 7.87, 15.531], [2.522, 0.562, 15.229], [1.349, 4.049, 15.474], [0.329, 9.337, 11.902], [7.702, 4.89, 11.279], [8.622, 2.626, 15.48], [4.758, 8.432, 14.49], [3.14, 1.044, 16.771], [3.228, 5.634, 14.706], [7.876, -0.186, 16.004], [8.701, 0.481, 17.998]]}, "run_times": ["melt and quench of 2 cells with the learned potential PET-MAD, 64 runs (160 atoms): 2,497 to 6,176 s each on 4 vCPUs (AMD EPYC, Intel Xeon).", "r²SCAN relaxation, 125 runs (160 atoms): 102 to 936 s each on 16 vCPUs (AMD EPYC, Intel Xeon).", "HSE06 single point, 4 runs (160 atoms): 386 to 855 s each on 16 vCPUs (AMD EPYC, Intel Xeon)."]}